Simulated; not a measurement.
{"formula": "Ca2CePaP4", "space_group": "P2/m", "property": "magnetic ground state among collinear orders", "method": {"name": "r²SCAN", "program": "dft", "known_error": "On compounds of Ce, Yb and the actinides in our tests, it told rightly whether a magnet has a net moment or is an antiferromagnet in 29 of 41, and gave moments to 30 of 43 that have no magnetic order. Its competing phases and elements may have used any of our builds. Put on one zero, their energies agreed within 0.13 meV per atom in nine of ten, but about one magnetic run in fifty ended in another state."}, "notes": ["The moments are spins alone, and a site's is that within a sphere whose radius is about 0.4 of its atom's shortest bond.", "The values with spin–orbit coupling rest on a further run, with no atom moved and the spins started along c. All the others leave it out. A small change in Ce's spin doesn't show that the coupling matters little.", "The polarisation is averaged over about 0.1 eV.", "Few compounds of Pa have been made, so a missing competing phase is likelier than usual.", "r²SCAN leaves the 4f electron of trivalent Ce at the Fermi level, which can make an insulator a metal. A partly filled 4f shell has several states in r²SCAN, and a calculation can end in one that is up to 0.1 eV per atom above the lowest.", "r²SCAN can give a metal moments that are too large, or that the real one lacks, and can choose the wrong order.", "The moment on Ce is the spin alone, without the orbital moment, which opposes the spin and is usually larger."], "caution": "Some of these results are doubtful; see the notes after them.", "values": {"magnetic_order": "ferromagnetic", "kind_of_order_is_decided_in_this_method": false, "net_moment_μB_per_formula_unit": 0.92, "magnetisation_T": 0.055, "site_moments_μB": {"Ce": 0.83, "Pa": 0.04}, "spin_polarisation_at_fermi_level_percent": 70, "with_spin_orbit": {"sizes_of_spin_moments_μB": {"Ce": 0.81}, "net_spin_moment_μB_per_formula_unit": 0.89}, "without_it_on_the_same_k_points": {"sizes_of_spin_moments_μB": {"Ce": 0.83}, "net_spin_moment_μB_per_formula_unit": 0.92}, "list_of_orders": [{"order": "parallel spins", "energy_meV_per_magnetic_atom": 0}, {"order": "spins opposed in none of the Ce–Ce pairs at 4.14 Å, all at 7.07 Å and none at 7.16 Å", "energy_meV_per_magnetic_atom": 0.2}, {"order": "spins opposed in none of the Ce–Ce pairs at 4.14 Å, all at 7.07 Å and all at 7.16 Å", "energy_meV_per_magnetic_atom": 0.8}, {"order": "spins opposed in none of the Ce–Ce pairs at 4.14 Å, none at 7.07 Å and all at 7.16 Å", "energy_meV_per_magnetic_atom": 1.0}, {"order": "spins opposed in all of the Ce–Ce pairs at 4.14 Å, all at 7.07 Å and none at 7.16 Å", "energy_meV_per_magnetic_atom": 2.6}]}, "structure": {"cell": {"a": 7.073, "b": 4.137, "c": 7.161, "beta": 109.58}, "sites": [["Ca", "1a", 0, 0, 0], ["Ca", "1f", 0, 0.5, 0.5], ["Ce", "1e", 0.5, 0.5, 0], ["Pa", "1g", 0.5, 0, 0.5], ["P", "2m", 0.2659, 0, 0.7404], ["P", "2n", 0.2693, 0.5, 0.268]], "relaxed_in": "r²SCAN", "starting_structure": "a calculated one from the Alexandria database"}, "ground_state": {"method": "r²SCAN", "program": "dft", "energy_above_hull_meV_per_atom": 22}, "notes_on_the_results": {"notes": ["By their coarse meshes of k-points, the list's energies can be several meV off.", "The magnetic order is undecided, since the lowest states are too close to rank with confidence. One of them has opposed spins and no net moment, and the values are for another.", "This is the lowest state found from nine collinear starts. The list's distances and energies, per Ce, are from rougher runs with fewer k-points, on the structure relaxed from parallel spins. With the full k-points, and relaxed only where that promised a gain, the best other state lies 0.2 meV per Ce higher. The list leaves out further states, from +2.6 up.", "It isn't a half-metal: the minority spin has a gap of 0.72 eV, but the Fermi level lies 0.17 eV above it. DFT can miss strong correlation in the 5f bands of protactinium, so the real states at the Fermi level may be quite different."]}}